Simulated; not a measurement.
{"formula": "TlSe", "space_group": "I4/mcm", "property": "relaxed structure and ground state", "method": {"name": "OFR2", "program": "VASP 6.6.1", "in_general": "The crystal is relaxed with density functional theory in VASP, a plane-wave PAW code, using OFR2, a meta-GGA functional that takes the density's Laplacian in place of the orbitals' kinetic energy, with spin. DFT starts from a learned potential's guess (PET-MAD or PET-OMat) where that lies near the starting structure, and from the starting structure too where the guess goes far. A few collinear magnetic orders are tried wherever a moment survives, and the relaxation keeps the starting symmetry unless such an order lowers it. All this is at 0 K, for perfectly ordered crystals, without zero-point energy, spin–orbit coupling, a Hubbard U or long-range dispersion forces. VASP gives the energies, forces and stresses, and our own optimiser moves the atoms and the cell, with the stress corrected for the finite cutoff. In our tests 14 of 17 magnets with up to four atoms gave a result, for 4 to 38 core-hours each, and most larger ones hadn't after three hours on 16 CPUs. Its stress missed its energy's slope by enough to move the volumes of elemental H, Mn and Fe by 4 to 5%, and its forces on Zr were noisy by up to 0.08 eV/Å. Two elements that it doesn't take here converged in it to energies that seem too low by over 0.1 eV per atom, and a compound could do the same.", "caveats": ["In our tests this functional took one or more elements, which it isn't run on, to energies that seem too low by over 0.1 eV per atom. A compound could do the same."]}, "structure": {"cell": {"a": 7.997, "c": 7.009}, "sites": [["Tl", "4a", 0, 0, 0.25], ["Tl", "4b", 0, 0.5, 0.25], ["Se", "8h", 0.1809, 0.6809, 0]], "relaxed_in": "OFR2", "starting_structure": "a measured one from the Crystallography Open Database", "before_relaxation": {"space_group": "I4/mcm", "cell": {"a": 8.02, "c": 6.971}, "sites": [["Tl", "4a", 0, 0, 0.25], ["Tl", "4b", 0, 0.5, 0.25], ["Se", "8h", 0.1784, 0.6784, 0]]}}, "values": {"volume_Å3_per_atom": 28.01, "density_g_per_cm3": 8.4, "formation_energy_eV_per_atom": -0.324, "band_gap_eV": 0.0, "magnetic_order": "none"}, "measured": ["Measured at an unlisted temperature: a = 8.020 Å and c = 6.971 Å (Bradtmöller et al., Zeitschrift für anorganische und allgemeine Chemie 620, 1073, 1994; COD 1523293). The relaxed volume is the same. In the measured cell, the relaxed fractional coordinates put every atom within 0.03 Å of its measured place."], "notes_on_the_results": {"notes": ["Relaxed TlSe: space group I4/mcm, 8 atoms in the primitive cell, 28.01 Å³ per atom, 8.40 g/cm³", "Neighbours: Tl1 has 8 Se at 3.42 Å and 2 Tl at 3.50 Å. Tl2 has 4 Se at 2.69 Å [TlSe₄ tetrahedron, angles 99 to 115°]. Se has 6 Tl (2 at 2.69 and 4 at 3.42 Å, the nearest two 81° apart).", "Formation energy: −0.324 eV per atom, from hcp Tl (space group P6_3/mmc) and trigonal Se (space group P3_121).", "Magnetism: no moments survive from a start with parallel spins.", "Band gap (OFR2): none, or under 0.05 eV, as the valence and conduction bands touch or nearly do. They are at most 0.01 eV apart, and the search goes no further. The density of states at the Fermi level, averaged over about 0.1 eV, is under 0.02 per eV per atom."]}, "run_times": {"this_calculation": ["VASP, OFR2 single point (8 atoms, 3×3×3 k-mesh, spin-polarised, light settings): 77 s on 4 vCPUs (Intel Xeon).", "The learned potential PET-OMat, finite-difference Hessian to precondition DFT's relaxation, 3 runs (8 atoms): 9 to 15 s each on 4 vCPUs, summing to 35 s.", "VASP, OFR2 relaxation (8 atoms, 3×3×3 k-mesh, 4 steps): 3.4 min on 4 vCPUs (Intel Xeon).", "VASP, OFR2 relaxation, 2 runs (8 atoms, 3 steps): 1.8 min (5×5×5 k-mesh) and 2.0 min (45 k-points) on 16 vCPUs.", "VASP, OFR2 single point with band energies (8 atoms, 5×5×5 k-mesh, bands at 264 k-points): 4.9 min on 16 vCPUs (Intel Xeon).", "Together these used 2.7 vCPU-hours."]}}